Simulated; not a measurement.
{"formula": "BaAg4Te3", "space_group": "P4/mmm", "property": "lattice thermal conductivity", "of": {"temperature_K": 600}, "method": {"name": "the phonons' Boltzmann equation with three-phonon, four-phonon and isotope scattering, and wave-like tunnelling between branches, on forces from r²SCAN+rVV10", "program": "The DFT code, phono3py 4.13 and FourPhonon 1.3, with our own scripts for the force constants", "known_error": "In our tests near 300 K, some in PBEsol, crystals that were too anharmonic for this method or had imaginary modes came out at 0.3 to 4 times the measured value."}, "notes": ["The crystal is taken as perfectly ordered, and any mixing of its elements on one kind of site, as in a solid solution, would usually lower the conductivity, and greatly if their masses differ widely.", "An element's sites are numbered in the order in which the structure lists them.", "Wavevectors q are in the reciprocal axes of the conventional cell.", "The values leave out spin–orbit coupling.", "The remaining notes are on the crystal's structure and ground state.", "r²SCAN+rVV10 puts Cu's and Ag's filled d levels too high, so such a compound's gap is typically 0.6 to 1.1 eV too narrow, and can close.", "With spin–orbit coupling a gap in r²SCAN+rVV10 is usually too narrow, so it needn't be nearer the real one than the gap without."], "caution": "Some of these results are doubtful; see the notes after them.", "structure": {"cell": {"a": 4.399, "c": 11.216}, "sites": [["Ag", "4i", 0, 0.5, 0.3331], ["Ba", "1a", 0, 0, 0], ["Te", "1b", 0, 0, 0.5], ["Te", "2h", 0.5, 0.5, 0.1671]], "relaxed_in": "r²SCAN+rVV10", "starting_structure": "a calculated one from the Alexandria database"}, "values": {"conductivity_W_per_m_K": null}, "ground_state": {"method": "r²SCAN+rVV10", "program": "dft", "energy_above_hull_meV_per_atom": 47, "magnetic_order": "none"}, "notes_on_the_results": {"notes": ["The conductivity isn't settled, since in displacements as large as thermal motion's at 600 K the cubic forces are 46.9% of the harmonic ones, and we trust force constants of the lattice at rest only up to 30%. The fitted force constants give no imaginary phonon.", "Its phonons' widths are on average 87.1% of their frequencies, counting none as over 100%, where we trust this perturbation theory only up to 8%. The solution itself came to 0.16 W/(m K), as a mean over directions. That and the figures below may be far off, and count as no values. In our tests, crystals that were too anharmonic mostly came out at 0.4 to 0.9 times their measured conductivities, but CuI at 4 times. The force constants were fitted to the forces in 90 randomly displaced supercells, with Born charges found by perturbation theory with r²SCAN.", "By direction, the solution came to 0.15 W/(m K) in the plane of a and b, and 0.18 along c.", "The heat capacity is 1.52 MJ/(m³ K). In displacements as large as classical thermal motion's, the cubic forces are 47% of the harmonic ones. The strongest bonds set that figure, which says little of a loosely held atom. Over all the modes, most of which carry little heat, the phonons' widths are on average 87.1% of their frequencies. Four-phonon collisions make 53% of the scattering of those that carry the heat.", "Half of the heat is carried by phonons below 82 cm⁻¹, and nine tenths below 117, in a spectrum that reaches 146. Half is carried by free paths of over 0.07 nm, in modes that hold 9.7% of the heat capacity. Half is carried by phonons that are faster than 0.96 km/s, and half by those that live longer than 0.07 ps. These medians follow whichever modes still carry the heat, so more scattering can raise them.", "By frequency, in steps of 20 cm⁻¹ from zero, the shares of the heat are 15, 15, 9, 11, 21, 22 and 7%. By branch, counted from the lowest at each wavevector, the first 6 carry 5, 9, 3, 2, 7 and 3%, and the other 18 together 71%.", "These are the 8 modes with the largest shares of the heat on this mesh of 1,125 wavevectors, each with its number of equivalent wavevectors, its frequency, speed and lifetime, and their joint share: branch 5 at q = (0, 0, 1/5), ×2, 20 cm⁻¹, 3.2 km/s, 0.56 ps, 3.5%; branch 7 at q = (0, 0, 2/5), ×2, 38 cm⁻¹, 2.7 km/s, 0.46 ps, 1.3%; branch 8 at q = (0, 0, 2/5), ×2, 56 cm⁻¹, 2.3 km/s, 0.50 ps, 0.9%; branch 2 at q = (1/15, 0, 0), ×4, 6 cm⁻¹, 1.1 km/s, 0.61 ps, 0.8%; branch 5 at q = (1/15, 0, 1/5), ×8, 24 cm⁻¹, 2.5 km/s, 0.06 ps, 0.7%; branch 7 at q = (1/15, 0, 2/5), ×8, 39 cm⁻¹, 2.4 km/s, 0.09 ps, 0.7%; branch 5 at q = (1/15, 1/15, 1/5), ×8, 27 cm⁻¹, 2.5 km/s, 0.07 ps, 0.7%; branch 7 at q = (1/15, 1/15, 2/5), ×8, 41 cm⁻¹, 2.2 km/s, 0.09 ps, 0.6%. The modes nearest Γ also stand for the longer waves that the mesh misses, so their shares, and those of the lowest frequencies, depend on the mesh. The four-phonon rates are sampled at random, so the lifetime and share of a mode that is scattered mostly that way can be far off.", "It would be 13% higher without four-phonon scattering, the same with one isotope of each element, and the same by relaxation times. Tunnelling between modes gives 92% of it, or 0.14 W/(m K), which is left out of the shares of the heat above. In grains of 100 nm, whose walls scatter every phonon, it is 0.16 W/(m K), or 100% as much. That includes 0.14 W/(m K) of tunnelling, which was calculated again with the walls' scattering added to the modes' widths. Of the heat in those grains, tunnelling aside, half is carried below 82 cm⁻¹ and nine tenths below 117, and the lowest three branches carry 17%. With tunnelling, the conductivity within such a grain is 0.15 W/(m K) along a, 0.15 along b and 0.18 along c. Tunnelling isn't calculated again for the mean values without four-phonon scattering and with one isotope of each element, but is held at 0.14 W/(m K).", "By the fitted force constants, the lowest optical mode at Γ is 18 cm⁻¹, moving the atoms mostly perpendicular to c, with 53% of its kinetic energy on Ag, 34% on Te (19% on Te1 and 16% on Te2) and 12% on Ba; and the lowest mode of the waves that double the cell, at X, is 8 cm⁻¹, moving the atoms mostly perpendicular to c, with 67% of its kinetic energy on Ag and 33% on Te (33% on Te1). Under 40 cm⁻¹ the fit can be off by tens of cm⁻¹, and can hide a weak instability. A mode can be low because its atoms are heavy, so these shares needn't show which atom is held most loosely.", "At 600 K its phonons are strongly damped. Heat then also shifts their frequencies, which is left out, and can change the value by a third or more.", "A separate calculation of its harmonic spectrum, by frozen waves, found no imaginary mode at its own wavevectors."]}, "run_times": {"this_property": ["Drawing of randomly displaced supercells: 1 s on 4 vCPUs (AMD EPYC).", "r²SCAN+rVV10 single point, 94 runs: from 7 s (32 atoms, 2×2×2 k-mesh) to 31 s (40 atoms, 18 k-points) on 16 vCPUs (AMD EPYC), summing to 20 min.", "r²SCAN DFPT permittivity and Born charges with their ground state (8 atoms, 196 k-points, further k-points of its own for the field's response): 2.1 min on 4 vCPUs (AMD EPYC 9R45).", "phono3py and FourPhonon, phonon Boltzmann transport with three-phonon scattering and randomly sampled four-phonon processes, after a fit of force constants to given forces (8 atoms, 1,125 three-phonon q-points): 2.0 min on 16 vCPUs (Intel Xeon).", "Together these used 6.1 vCPU-hours."]}}